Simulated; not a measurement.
{"formula": "Mg2SeS", "space_group": "P3m1", "property": "point defect", "of": {"defect": "Al on Mg's site", "site": ["Mg", "1b", "1/3", "2/3", 0.4769]}, "method": {"name": "r²SCAN supercell at one k-point, searched from several starting structures in PBEsol, corrected for its size, and set against HSE06's band edges", "program": "VASP 6.6.1, with our DFT code for the band edges and the permittivity, and pydefect 0.10.1 for the correction"}, "notes": ["Aligned by the mean electrostatic potential, HSE06's valence-band top lies 0.37 eV below r²SCAN's, and its conduction-band bottom 0.04 eV below r²SCAN's, whose gap is 3.52 eV with the supercell's settings. Unless it is said below, a deep level stays put while those edges move, so its depth changes by that edge's shift.", "The remaining notes are on the crystal's structure and ground state.", "The gap in r²SCAN is typically 20 to 30% too narrow, by our tests."], "caution": "Some of these results are doubtful; see the notes after them.", "values": {"host_band_gap_eV": 3.86, "stable_charges": [1, 0], "further_charges_may_be_stable": true, "transition_levels": [{"charges": "+1/0", "above_valence_band_eV": null, "below_conduction_band_eV": null}], "formation_energy_with_fermi_level_at_valence_band_top_eV": {"+1": -2.44, "0": null, "-1": 5.3}, "formation_energy_with_fermi_level_in_mid_gap_eV": -0.51, "growth_for_these_energies": {"favours_the_defect": "most", "chemical_potentials_from_elements_at_0_K_eV": {"Al": 0.0, "Mg": -1.2}, "in_equilibrium_with": ["the phases into which the crystal would decompose, in its place", "elemental Al", "solid MgSe from the Materials Project", "solid MgAl₂Se₄ (structure by analogy)"]}, "unpaired_electrons": {"+1": 0, "0": 1}}, "structure": {"cell": {"a": 4.123, "c": 6.64}, "sites": [["Mg", "1a", 0, 0, 0], ["Mg", "1b", "1/3", "2/3", 0.4769], ["Se", "1a", 0, 0, 0.6111], ["S", "1b", "1/3", "2/3", 0.1073]], "relaxed_in": "r²SCAN", "starting_structure": "a calculated one from the Open Quantum Materials Database"}, "ground_state": {"method": "r²SCAN", "program": "our DFT code", "energy_above_hull_meV_per_atom": 21, "magnetic_order": "none"}, "notes_on_the_results": {"notes": ["Charges from +1 to −1 were calculated, in a supercell of 48 atoms whose images lie 10.6 Å apart. There, at one mean-value k-point, away from Γ, VASP relaxed 13 defect structures with PBEsol, and then, with r²SCAN, the best at each charge that the defect held. A relaxation stops, often at its first step in the second functional, once it is predicted to gain under 4 meV more in the first or 8 meV in the second, and that gain is counted. One that runs out of steps may have up to 50 meV left. The size correction (after Kumagai and Oba) uses a static permittivity of 6.4 to 7.0 by axis. Of two sites it is on the one that is lowest at a charge of +1, by 0.30 eV in PBEsol. Its other charges were started only there, and on another site its levels may differ.", "It isn't known whether the defect can turn negative.", "At a charge of +1, it has 1 S at 2.30 Å and 3 Se at 2.40 Å, where Mg had 1 S at 2.45 Å and 3 Se at 2.54 Å. At a charge of 0 the defect has the localised electron. 33% of its orbital is on one Al, with 30% in all on two Se and 18% on one S nearby. The Al's bond to S, of 2.30 Å, lengthens by 0.23 Å, and its 3 bonds to Se, of 2.40 Å, lengthen by between 0.13 and 0.17 Å. The Al moves 0.21 Å relative to those neighbours.", "At a charge of −1 it or the atoms near it can rearrange, but the best such structure that was found misses being stable by 0.30 eV where it comes nearest: it has 1 S at 2.40 Å, 2 Se at 2.53 Å and 2 Mg at 2.87 Å, where Mg had 1 S at 2.45 Å and 3 Se at 2.54 Å (of which 1 Se is now 3.74 Å away), and lies 1.4 Å off the site.", "These energies put the crystal 21 meV per atom above its competing phases of other formulas, which is within the functional's error, so it is taken as level with them, which narrows the chemical potentials' range or fixes them.", "The following capture's numbers are only for information, and aren't settled, since the energy of one of its two charges isn't. At a charge of 0 the defect can capture a hole from the valence-band top, which frees 3.59 eV. The atoms then move, by 4.3 amu^½ Å in mass-weighted distance, and give 1.11 eV to phonons, so the emission peaks at 2.48 eV. Of that relaxation, 0.17 eV is the correction for the cell's size, mostly for the ions' polarisation beyond it. The motion and its forces are only those within the cell. By the forces that set off that motion, the phonons' mean energy is 28 meV, and so the Huang–Rhys factor is 40. That makes the band 0.41 eV wide at half its height in the cold, and 0.59 eV at 300 K. The two states' parabolas cross 1.4 eV up, which is the classical barrier to capture without light. Any error in HSE06's gap passes into these energies.", "At a charge of 0 the electron is loosely trapped. In our tests such ones came out up to 1.1 eV deeper than in HSE06, so that charge's energy and levels aren't settled.", "These numbers aren't settled, and are only for information. With the Fermi level at the valence-band top, the formation energy came out at 1.15 eV at a charge of 0. A localised carrier's energy is from an orbital of the distorted cell without it, and moves with its band edge from r²SCAN to HSE06. Counted from the valence-band top, the runs put the level (+1/0) at 3.59 eV.", "With the Fermi level less than 2.44 eV above the valence-band top its energy is below zero, so it would form until it had pushed the Fermi level back.", "Only the nearest neighbours are listed, so longer bonds may be left out. HSE06 often makes so wide a gap too narrow, by a few tenths of an eV or, in the widest, by over 2 eV, so levels may lie further from one edge or both than is given, and one just inside the true gap may be missed. The edges' error also passes into the formation energies of charged states, and of those with a shallow or localised carrier."], "on_the_method": {"known_error": "Twenty donors' levels were 0.15 eV from measured ones on average, but the seven deeper than 0.1 eV were 0.4 off and the worst 1.4; formation energies were 0.5 eV off for Schottky and Frenkel pairs, nearly all in halides, and a like calculation of neutral oxygen vacancies was 0.8 eV off."}}, "run_times": {"this_property": ["Our DFT code, r²SCAN single point (4 atoms, 144 k-points): 3 s on 4 vCPUs (AMD EPYC).", "Our DFT code, HSE06 single point with band energies (4 atoms, 75 k-points, bands at 1 k-point): 10 s on 16 vCPUs (AMD EPYC).", "Our DFT code, r²SCAN single point with band energies (4 atoms, 240 k-points, bands at 4 k-points): 6 s on 4 vCPUs (AMD EPYC).", "Our DFT code, r²SCAN DFPT Γ-point phonons, permittivity and Born charges with their ground state (4 atoms, 144 k-points, further k-points of its own for the field's response): 18 s on 4 vCPUs (AMD EPYC).", "pydefect, finite-size charge corrections, 15 runs: 2 to 4 s each on 4 vCPUs (AMD EPYC), summing to 38 s.", "Its runs, timed or not, include those on the perfect crystal, and any on an element, but not those behind its hull of competing phases."]}}